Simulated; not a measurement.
{"formula": "Mn(AsF6)2", "space_group": "P-1", "property": "magnetic ground state among collinear orders", "method": {"name": "r²SCAN+U+rVV10 (U = 1.7 eV on Mn)", "program": "dft", "known_error": "On oxides and halides with a U in our tests, it told rightly whether a magnet has a net moment or is an antiferromagnet in 158 of 184, missed measured ordered moments by 0.3 μB on average, and gave an order to 10 of 11 that really have none. Its competing phases and elements may have used any of our builds. Put on one zero, their energies agreed within 0.13 meV per atom in nine of ten, but about one magnetic run in fifty ended in another state."}, "notes": ["The moments are spins alone, and a site's is that within a sphere whose radius is about 0.4 of its atom's shortest bond.", "In our tests on five chlorides and bromides, the gap in r²SCAN with a U was up to 1.5 eV too narrow. We have tested no fluoride, whose gap may be several eV too narrow."], "caution": "Some of these results are doubtful; see the notes after them.", "structure": {"cell": {"a": 4.878, "b": 5.328, "c": 8.355, "alpha": 74.46, "beta": 90.01, "gamma": 62.47}, "sites": [["Mn", "1a", 0, 0, 0], ["As", "2i", 0.2532, 0.5111, 0.7355], ["F", "2i", -0.0179, 0.7287, 0.5638], ["F", "2i", -0.0009, 0.7194, 0.8615], ["F", "2i", 0.0724, 0.2804, 0.7907], ["F", "2i", 0.4289, 0.7271, 0.714], ["F", "2i", 0.4888, 0.7264, 0.3593], ["F", "2i", 0.4906, 0.7249, 0.067]], "relaxed_in": "r²SCAN+U+rVV10 (U = 1.7 eV on Mn)", "starting_structure": "a guess, made by putting other elements into another crystal's structure, and relaxing or resizing it with learned potentials"}, "values": {"magnetic_order": "antiferromagnetic", "kind_of_order_is_decided_in_this_method": true, "net_moment_μB_per_formula_unit": 0.0, "site_moments_μB": {"Mn": [4.29, -4.29]}, "list_of_orders": [{"order": "the ground state's order (spins opposed in none of the Mn–Mn pairs at 4.88 Å, all at 5.31 Å and none at 8.35 Å)", "energy_meV_per_magnetic_atom": -1.8}, {"order": "spins opposed in none of the Mn–Mn pairs at 4.88 Å, all at 5.31 Å and all at 8.35 Å", "energy_meV_per_magnetic_atom": -1.8}, {"order": "spins opposed in all of the Mn–Mn pairs at 4.88 Å, none at 5.31 Å and all at 8.35 Å", "energy_meV_per_magnetic_atom": -1.4}, {"order": "spins opposed in all of the Mn–Mn pairs at 4.88 Å, none at 5.31 Å and none at 8.35 Å", "energy_meV_per_magnetic_atom": -1.4}, {"order": "parallel spins", "energy_meV_per_magnetic_atom": 0}]}, "ground_state": {"method": "r²SCAN+U+rVV10", "program": "dft", "energy_above_hull_meV_per_atom": 0}, "notes_on_the_results": {"notes": ["By their coarse meshes of k-points, the list's energies can be several meV off.", "Spins are parallel out to 4.88 Å, and opposed in all of the Mn–Mn pairs at 5.31 Å and in all at 5.33 Å. The spins form alternating (010) layers, 4.5 Å apart.", "This is the lowest state found from eight collinear starts. The list's distances and energies, per Mn, are from rougher runs with fewer k-points, on the structure relaxed from parallel spins. With the full k-points, and relaxed only where that promised a gain, this state lies 1.8 meV per Mn below parallel spins. Relaxing this order promised next to no gain, so its structure is the one to which the parallel start relaxed. The list leaves out further states, from −1.3 up."]}}